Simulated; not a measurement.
{"material": "amorphous SiO₂/largely crystalline HfO₂ with an oxide layer of 75% Zr and 25% Na", "family": "dipole layers between amorphous silica and largely crystalline hafnia", "design": {"dopant": "Zr", "codopant": "Na", "share": 25}, "added_cations_1e14_per_cm2": {"Na": 1.81, "Zr": 5.44}, "method": "Learned potentials made this structure. NEP89 quenched the two films, and PET-MAD relaxed them, and then, with every mass set to 25 u, melted the middle of the stack at 5000 K, held it at 3200 K for 4.5 ps, cooled it to 1400 K in 9 ps and then to 100 K, and relaxed it. r²SCAN at 500 eV (PAW, Γ point, dipole correction) then relaxed it for up to 12 steps, towards 0.12 eV/Å. Atoms tagged 0 stayed where the potentials put them, and those tagged 2 moved as one body. The undoped stacks' and crystalline oxides' values were calculated beforehand in the DFT code, with the same PAW files. A threshold shift is the vacuum step of a blank, which is the same stack with a layer of HfO₂, less this stack's.", "check_against_measurements": "This method missed its check: for six elements, differences between mean shifts were 0.32 V off, where 0.25 was allowed and predicting no change gives 0.44. That supports a large change's direction, and not its size. The other quantities are unchecked. No measured shift was compared for Na. No measured shift was compared for Zr.", "limits": "There is no silicon channel, gate metal or fixed charge, and the layer was put at the interface by hand. The potentials have no explicit long-range electrostatics. PET-MAD's energies favour large dipoles more than r²SCAN's do, so it probably exaggerates differences between layers. The slab's free faces can set its gap. The melt's height is fixed by an assumed volume for each oxide, which the added thickness mostly repeats.", "note": "This is one small glass. Its step scatters from glass to glass by 0.6 to 1.2 V, depending on the layer, so only the mean of many is a prediction. A state's shares are as the DFT code divides it among the atoms, and another division would give other shares.", "zero_of_the_shifts": "The blank only adds HfO₂ to HfO₂, which should shift nothing, yet its vacuum step lies 0.26 ± 0.05 V from that of the stack with no layer, for an unknown cause. So the zero of these shifts is unsure by about that much, and those from the blank were mostly more negative than the measured ones.", "threshold_shift_of_all_cells_V": {"mean": -0.462, "standard_error": 0.076, "cells": 128, "mean_from_the_stack_with_no_layer": -0.198}, "r2SCAN": {"vacuum_step_hafnia_less_silica_eV": 0.16, "slab_gap_eV": 3.639, "highest_filled_state_shares": {"O": 0.95, "Si": 0.0, "Hf": 0.04, "Zr": 0.01, "Na": 0.0}, "lowest_empty_state_shares": {"O": 0.36, "Si": 0.01, "Hf": 0.19, "Zr": 0.44, "Na": 0.0}, "threshold_shift_V": -0.956, "largest_force_left_eV_per_angstrom": 0.11, "dopants": {"Na": {"effective_coordination_number": 5.72, "oxygen_bond_angstrom": 2.526, "share_of_its_oxygens_on_Si": 0.62, "share_of_its_oxygens_on_Hf": 0.38}, "Zr": {"effective_coordination_number": 5.16, "oxygen_bond_angstrom": 2.071, "share_of_its_oxygens_on_Si": 0.38, "share_of_its_oxygens_on_Hf": 0.65}}, "Si_O_Si_bridges": 41, "oxygens_on_one_Si": 14, "O_O_bonds": 0}, "structure_from_the_learned_potentials": {"cell_angstrom": [10.5, 10.5, 29.0], "elements": "O Si O O Si O O O Si O O O Si Si O O Si O O Si Si Si O O O O O O O Si Si O O Si O Si Si O Si O O O O O O O Si O O Si O Si O Si O Si O O O Si O O O Si O O Si Si O O O O O O Hf O O Hf O Hf O Hf O O Hf O O O O O O Hf O O Hf Hf O O Hf O Hf O O O O O O Hf Hf Hf O Hf O Hf Hf O Hf O O O O Hf O O O Hf Hf O O Hf O O O Hf O O Hf O O O Hf O O O Zr Zr Na O O O O O O O O Zr O O Zr Na Zr O O Zr O", "tags": "111010011110011110000000011011011100110100001000111110100110100100001011222122221211212122112121111122112111112221121122112212211222121112221221111111111111111111111", "positions_angstrom": [[9.754, 8.881, 15.064], [9.736, 9.649, 12.07], [5.972, 6.171, 9.174], [5.727, 4.44, 7.397], [3.282, 7.792, 11.404], [9.86, 3.636, 5.997], [4.069, 10.345, 7.736], [7.68, 7.725, 10.561], [0.824, 4.629, 16.303], [6.969, 3.898, 9.766], [6.786, 7.036, 13.119], [3.89, 1.062, 5.393], [5.192, 7.603, 6.181], [5.481, 2.102, 11.068], [0.775, 5.019, 10.044], [3.233, 5.686, 9.138], [1.665, 6.186, 9.392], [2.062, 2.992, 5.746], [9.553, 6.292, 6.155], [6.739, 4.906, 8.554], [4.602, 10.347, 6.19], [10.162, 10.208, 6.623], [0.714, 2.523, 7.933], [4.682, 3.587, 5.309], [3.867, 2.398, 7.652], [8.414, 8.969, 12.686], [2.005, 1.064, 12.262], [0.279, 1.008, 5.826], [8.823, 2.073, 9.29], [8.517, 8.628, 9.493], [3.622, 2.554, 6.032], [1.891, 7.327, 10.57], [4.61, 3.468, 11.222], [7.998, 7.467, 12.168], [6.201, 0.14, 6.358], [4.479, 6.776, 9.025], [0.715, 9.422, 14.548], [0.658, 1.873, 10.328], [4.22, 1.172, 8.678], [3.112, 0.897, 9.869], [7.399, 4.626, 5.421], [4.439, 8.884, 5.483], [8.222, 4.952, 7.868], [5.248, 6.187, 5.386], [5.527, 1.571, 9.495], [1.017, 6.368, 7.862], [5.783, 4.693, 5.804], [9.318, 7.638, 8.491], [1.853, 8.539, 15.266], [0.527, 1.704, 11.958], [3.139, 9.347, 11.799], [3.237, 0.401, 11.45], [9.75, 0.767, 12.219], [8.778, 4.847, 6.321], [9.628, 9.393, 10.444], [7.301, 9.563, 6.861], [8.658, 9.953, 6.082], [0.506, 2.971, 12.965], [3.9, 6.897, 12.622], [10.303, 7.266, 7.246], [7.049, 2.094, 11.472], [10.142, 0.188, 8.177], [4.367, 7.405, 7.552], [8.057, 2.92, 10.466], [7.586, 9.566, 8.463], [0.325, 8.695, 6.593], [10.347, 1.604, 8.944], [0.586, 2.57, 6.318], [9.124, 3.699, 11.334], [6.732, 8.081, 6.458], [0.547, 9.149, 12.898], [4.364, 7.859, 10.182], [8.745, 9.532, 21.677], [5.246, 6.809, 21.876], [1.746, 8.283, 23.262], [7.022, 0.317, 19.966], [3.488, 1.888, 23.685], [10.492, 0.447, 22.155], [5.239, 4.28, 21.679], [10.492, 5.696, 22.162], [5.026, 4.937, 14.392], [5.248, 8.282, 23.266], [7.233, 3.259, 19.235], [8.545, 0.912, 17.914], [6.994, 0.445, 22.163], [4.659, 8.821, 15.206], [6.992, 1.885, 23.691], [5.39, 0.152, 17.865], [10.496, 9.578, 23.629], [1.744, 6.809, 21.874], [1.953, 5.07, 12.508], [1.768, 4.023, 19.46], [1.742, 1.559, 21.87], [3.408, 3.759, 18.087], [8.74, 3.032, 23.266], [4.304, 4.324, 16.306], [7.216, 8.372, 19.392], [0.32, 10.164, 17.854], [6.679, 1.677, 18.198], [3.118, 1.878, 16.109], [1.74, 3.031, 23.263], [6.999, 9.579, 23.639], [3.526, 10.426, 20.001], [4.962, 2.247, 19.379], [3.495, 7.139, 23.685], [9.179, 8.149, 17.607], [3.976, 6.436, 16.107], [5.142, 4.226, 19.514], [1.792, 2.338, 14.729], [3.282, 8.313, 16.666], [10.492, 1.884, 23.687], [3.494, 5.696, 22.16], [8.745, 6.809, 21.875], [3.651, 1.453, 17.985], [1.631, 9.635, 19.338], [8.742, 1.562, 21.873], [8.706, 4.469, 19.602], [6.824, 5.634, 20.0], [3.498, 9.581, 23.637], [10.497, 7.136, 23.69], [10.442, 0.428, 20.065], [0.095, 6.913, 18.563], [5.251, 9.53, 21.68], [5.244, 1.558, 21.877], [1.859, 1.98, 18.876], [8.747, 8.283, 23.263], [6.993, 5.694, 22.164], [10.434, 8.348, 19.893], [3.415, 5.185, 20.094], [3.493, 0.445, 22.16], [6.983, 4.327, 23.64], [1.75, 9.53, 21.676], [1.887, 7.801, 18.287], [5.24, 3.033, 23.265], [2.868, 10.072, 17.629], [0.102, 5.532, 20.07], [5.402, 9.49, 19.516], [8.734, 4.282, 21.682], [6.997, 7.135, 23.691], [1.74, 4.28, 21.68], [6.698, 6.817, 18.165], [10.485, 4.327, 23.636], [3.489, 4.33, 23.637], [6.96, 7.074, 16.049], [8.967, 7.312, 15.839], [8.898, 9.675, 19.318], [2.453, 3.385, 9.506], [0.932, 0.52, 14.791], [1.137, 5.133, 17.821], [4.697, 0.939, 11.944], [0.303, 3.036, 16.292], [10.185, 3.184, 19.186], [3.419, 2.825, 13.697], [5.579, 2.634, 16.74], [2.201, 4.399, 15.471], [3.804, 4.515, 12.804], [10.304, 5.762, 15.731], [5.588, 5.157, 17.744], [10.487, 1.59, 17.93], [4.785, 0.773, 14.799], [0.06, 4.939, 11.941], [8.702, 5.799, 18.101], [9.29, 6.462, 12.338], [5.282, 7.084, 14.522], [4.936, 7.939, 18.287]]}, "structure_after_r2SCAN": {"cell_angstrom": [10.5, 10.5, 29.0], "elements": "O Si O O Si O O O Si O O O Si Si O O Si O O Si Si Si O O O O O O O Si Si O O Si O Si Si O Si O O O O O O O Si O O Si O Si O Si O Si O O O Si O O O Si O O Si Si O O O O O O Hf O O Hf O Hf O Hf O O Hf O O O O O O Hf O O Hf Hf O O Hf O Hf O O O O O O Hf Hf Hf O Hf O Hf Hf O Hf O O O O Hf O O O Hf Hf O O Hf O O O Hf O O Hf O O O Hf O O O Zr Zr Na O O O O O O O O Zr O O Zr Na Zr O O Zr O", "tags": "111010011110011110000000011011011100110100001000111110100110100100001011222122221211212122112121111122112111112221121122112212211222121112221221111111111111111111111", "positions_angstrom": [[9.54, 8.945, 14.903], [9.64, 9.718, 12.005], [5.963, 6.161, 9.183], [5.727, 4.44, 7.397], [3.215, 7.857, 11.336], [9.86, 3.636, 5.997], [4.069, 10.345, 7.736], [7.629, 7.733, 10.502], [0.643, 4.751, 16.072], [6.937, 3.862, 9.731], [6.715, 7.1, 13.057], [3.89, 1.062, 5.393], [5.192, 7.603, 6.181], [5.478, 2.087, 11.045], [0.723, 5.036, 10.009], [3.223, 5.695, 9.159], [1.644, 6.191, 9.388], [2.062, 2.992, 5.746], [9.553, 6.292, 6.155], [6.739, 4.906, 8.554], [4.602, 10.347, 6.19], [10.162, 10.208, 6.623], [0.714, 2.523, 7.933], [4.682, 3.587, 5.309], [3.867, 2.398, 7.652], [8.281, 9.074, 12.568], [1.968, 1.129, 12.266], [0.279, 1.008, 5.826], [8.822, 2.074, 9.282], [8.502, 8.628, 9.474], [3.622, 2.554, 6.032], [1.84, 7.381, 10.504], [4.598, 3.449, 11.15], [7.923, 7.532, 12.116], [6.201, 0.14, 6.358], [4.479, 6.776, 9.025], [0.521, 9.501, 14.477], [0.661, 1.889, 10.31], [4.22, 1.172, 8.678], [3.092, 0.958, 9.856], [7.399, 4.626, 5.421], [4.439, 8.884, 5.483], [8.222, 4.952, 7.868], [5.248, 6.187, 5.386], [5.545, 1.511, 9.485], [1.017, 6.368, 7.862], [5.783, 4.693, 5.804], [9.318, 7.638, 8.491], [1.632, 8.604, 15.197], [0.479, 1.742, 11.931], [3.048, 9.406, 11.719], [3.194, 0.462, 11.441], [9.669, 0.839, 12.139], [8.778, 4.847, 6.321], [9.602, 9.417, 10.395], [7.301, 9.563, 6.861], [8.658, 9.953, 6.082], [0.447, 3.04, 12.886], [3.809, 6.978, 12.56], [10.303, 7.266, 7.246], [7.044, 2.09, 11.453], [10.142, 0.188, 8.177], [4.367, 7.405, 7.552], [8.045, 2.925, 10.451], [7.586, 9.566, 8.463], [0.325, 8.695, 6.593], [10.347, 1.604, 8.944], [0.586, 2.57, 6.318], [9.08, 3.776, 11.282], [6.732, 8.081, 6.458], [0.443, 9.216, 12.823], [4.334, 7.893, 10.146], [8.505, 9.748, 21.43], [5.005, 7.025, 21.629], [1.506, 8.499, 23.015], [6.797, 0.506, 19.726], [3.247, 2.104, 23.439], [10.252, 0.663, 21.909], [4.998, 4.496, 21.432], [10.252, 5.912, 21.916], [4.965, 5.068, 14.263], [5.008, 8.499, 23.02], [7.021, 3.458, 18.964], [8.328, 1.052, 17.668], [6.753, 0.661, 21.916], [4.47, 8.961, 15.072], [6.751, 2.101, 23.444], [5.178, 0.338, 17.634], [10.255, 9.794, 23.382], [1.503, 7.025, 21.627], [1.93, 5.101, 12.356], [1.545, 4.216, 19.227], [1.502, 1.775, 21.623], [3.215, 3.886, 17.886], [8.499, 3.248, 23.02], [4.153, 4.441, 16.113], [6.988, 8.565, 19.155], [0.134, 10.32, 17.646], [6.482, 1.866, 17.944], [2.953, 1.9, 16.0], [1.5, 3.247, 23.016], [6.758, 9.795, 23.392], [3.308, 10.68, 19.775], [4.796, 2.425, 19.152], [3.255, 7.355, 23.439], [8.981, 8.306, 17.392], [3.776, 6.564, 15.902], [4.919, 4.404, 19.294], [1.678, 2.394, 14.642], [3.118, 8.427, 16.536], [10.252, 2.1, 23.44], [3.253, 5.912, 21.914], [8.504, 7.026, 21.628], [3.398, 1.577, 17.91], [1.405, 9.783, 19.141], [8.502, 1.778, 21.627], [8.485, 4.663, 19.348], [6.61, 5.833, 19.763], [3.257, 9.797, 23.39], [10.256, 7.353, 23.443], [10.188, 0.625, 19.819], [-0.106, 7.112, 18.353], [5.01, 9.746, 21.434], [5.003, 1.774, 21.63], [1.61, 2.17, 18.711], [8.506, 8.499, 23.017], [6.752, 5.91, 21.917], [10.196, 8.526, 19.69], [3.182, 5.382, 19.841], [3.252, 0.661, 21.913], [6.743, 4.543, 23.394], [1.509, 9.746, 21.429], [1.698, 7.942, 18.151], [4.999, 3.249, 23.018], [2.674, 10.176, 17.488], [-0.142, 5.723, 19.824], [5.196, 9.683, 19.29], [8.494, 4.498, 21.436], [6.757, 7.351, 23.444], [1.5, 4.496, 21.433], [6.479, 6.987, 17.969], [10.245, 4.543, 23.39], [3.248, 4.546, 23.39], [6.74, 7.246, 15.888], [8.743, 7.361, 15.656], [8.67, 9.844, 19.091], [2.436, 3.393, 9.556], [0.722, 0.604, 14.684], [0.927, 5.312, 17.575], [4.669, 0.952, 11.929], [0.147, 3.151, 16.091], [9.941, 3.38, 18.928], [3.364, 2.929, 13.657], [5.468, 2.829, 16.46], [2.048, 4.486, 15.292], [3.779, 4.552, 12.704], [10.108, 5.822, 15.42], [5.372, 5.329, 17.535], [10.258, 1.742, 17.739], [4.79, 0.863, 14.896], [0.008, 5.015, 11.922], [8.479, 5.962, 17.799], [9.235, 6.562, 12.296], [5.111, 7.219, 14.391], [4.716, 8.103, 18.1]]}, "run_times": ["melt and quench of 2 cells with the learned potential PET-MAD, 64 runs (165 atoms): 2,110 to 6,546 s each on 4 vCPUs (AMD EPYC, Intel Xeon).", "r²SCAN relaxation, 128 runs (165 atoms): 109 to 1,124 s each on 16 vCPUs (AMD EPYC, Intel Xeon).", "HSE06 single point, 4 runs (165 atoms): 453 to 757 s each on 16 vCPUs (AMD EPYC)."]}